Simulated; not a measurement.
{"material": "amorphous MgAl₂O₄", "defect": "F in place of O", "method": "These results are calculated by density functional theory, in the hybrid HSE06 unless a key names another functional. The film is modelled by 6 periodic cells, with no surface, which were chosen from 8 for a low energy and a wide gap. First the learned potential PET-MAD-S 1.6 quenched them from the melt at about 60 K/ps, with springs to keep hot anions from pairing. r²SCAN then aged each by keeping whichever of over 100 local disturbances lowered it, and r²SCAN+rVV10 relaxed it to zero stress. Plain r²SCAN then relaxed its atoms once more. Each site is a random O atom of a cell. The film only relaxes about the defect, and isn't melted or annealed with it, so an impurity that was there during growth may be bonded otherwise. Our plane-wave PAW DFT code relaxed each charge at fixed volume and spin, first in r²SCAN (500 eV) from distorted starts and from the neighbouring charges' structures, and then in HSE06 (450 eV) from the best of those, at the k-point (¼, ¼, ¼), with Γ too for the band edges. Spin–orbit coupling and zero-point motion are left out. Charged cells have Kumagai and Oba's correction, and vertical levels that of Gake et al., both in our own code, with the film's dielectric constants from perturbation theory in r²SCAN, at Γ in one to three of its cells.", "known_error": "In our tests, mostly on vacancies, H and main-group guests in oxides and nitrides, a site's thermodynamic level in HSE06 moved by 0.05 eV in VASP at the same structures (root mean square), by 0.2 in a cell four times as large, and by 0.2 with 60% more starts, which moved a mean of six sites by 0.1. Most hardly moved, and a few by 1 eV or more. Those starts moved HSE06's vertical levels by 0.4 eV, and formation energies in both HSE06 and r²SCAN by 0.2, apart from two sites in Si₃N₄. Where we compared them, HSE06's gaps of such cells lay from about 1.5 eV under measured ones (SiO₂ and AlN) to about 1 over (Nb₂O₅), so whether a level near an edge is in a real film's gap isn't settled.", "check_against_measurements": "In HSE06, eleven vertical levels in amorphous oxides were 0.9 eV from measured absorption, photoemission and detrapping energies (root mean square), which misses our bar of 0.6, though an absorption also has the attraction that these leave out. The error in a change was 1.2 eV, against 2.1 for predicting none. HSE06's thermodynamic levels in two silicate glasses failed against redox potentials in melts: under 80% of pairs were in order, and changes were worse than predicting none. A melt compensates each charge and these cells don't, and the errors follow the defect's charge, by about 1 eV for each unit.", "definitions": "A level is the Fermi level at which two relaxed charges are equal in energy, whatever barrier lies between them. A vertical level keeps the atoms of its first charge, and has no attraction between electron and hole. Each method's edges are its own highest filled and lowest empty levels of the same cell with nothing added. They can be tail states, and they and the film's own traps can lie on the miscoordinated atoms that a fast quench leaves. U is the level at which a charge gains an electron less that at which it loses one. It is given only at sites where every carrier is on or beside the defect, so its mean needn't be the difference of the mean levels. A carrier counts as spread if under about half of it lies in a sphere of 15 atoms' volume. So small a cell can't hold a shallow, hydrogen-like state. A state with no unpaired electron is spin-restricted. Each method has its own state of each charge, which is the lowest that it found, except that one with a spread carrier has to be 0.7 eV lower to count, and one with a carrier trapped elsewhere 0.5 eV. Charges that weren't tried can be lower, as the film itself can trap further carriers. A bond is any contact within 0.45 Å of the covalent radii's sum that no third atom bridges at over 80°. Formation energies have the Fermi level at the method's own valence edge, and exchange atoms with F₂ molecules and O₂ molecules. They leave out what the glass itself gained, where undoing the defect shows a gain. An atom's spin or share is that in its Voronoi cell.", "charges_tried": ["+1", "0", "−1"], "site": "5 of 6", "place_angstrom": [0.38, 5.21, 1.72], "bonds_of_the_O_that_was_there_in_r2scan": "Al at 1.74, Al at 1.89, Mg at 2.05, Mg at 2.07 Å", "the_host_cells_atoms_by_number_of_bonds_in_r2scan": {"Al": {"4": 20, "5": 8, "6": 2}, "Mg": {"4": 2, "5": 10, "6": 3}, "O": {"2": 1, "3": 31, "4": 27, "5": 1}}, "structure_before_relaxing_made_from_the_r2scan_host": {"lattice_angstrom": [[10.273, 0.013, -0.194], [0.013, 10.474, -0.125], [-0.193, -0.126, 10.671]], "positions_angstrom": {"Al1": [0.0, 4.63, 5.77], "Al2": [-0.74, 8.29, 9.81], "Al3": [2.14, 2.19, 1.51], "Al4": [6.26, 0.18, 3.02], "Al5": [10.37, 5.87, 7.88], "Al6": [6.32, 7.61, 3.11], "Al7": [8.72, 0.2, 7.76], "Al8": [4.37, 4.16, 2.86], "Al9": [6.76, 8.3, 8.39], "Al10": [1.55, 3.83, 8.98], "Al11": [5.76, 2.62, 5.35], "Al12": [2.84, 1.79, 7.32], "Al13": [0.47, 4.34, 3.22], "Al14": [10.03, 9.59, 5.13], "Al15": [5.67, 7.75, 0.19], "Al16": [7.42, 4.69, 3.81], "Al17": [0.39, 2.0, 6.72], "Al18": [4.22, 7.07, 7.0], "Al19": [1.99, 5.23, 0.73], "Al20": [8.89, 7.08, 4.88], "Al21": [1.87, 9.85, 3.3], "Al22": [3.37, 7.09, 2.07], "Al23": [8.21, 9.26, 1.19], "Al24": [4.04, 2.25, 9.88], "Al25": [7.39, 5.6, 9.56], "Al26": [3.21, 9.49, 5.88], "Al27": [6.65, 3.67, 0.79], "Al28": [2.37, 7.4, 9.91], "Al29": [8.36, 1.2, 10.35], "Al30": [5.61, 0.79, 7.33], "Mg31": [6.28, 5.41, 6.61], "Mg32": [3.41, 10.07, 0.82], "Mg33": [1.05, 0.64, 9.88], "Mg34": [7.96, 3.09, 7.39], "Mg35": [3.9, 9.6, 8.66], "Mg36": [5.98, 0.21, 10.63], "Mg37": [9.9, 3.89, 0.16], "Mg38": [1.71, 7.2, 4.77], "Mg39": [6.58, 9.02, 5.76], "Mg40": [1.33, 8.95, 7.93], "Mg41": [2.93, 4.34, 5.94], "Mg42": [3.59, 1.8, 4.21], "Mg43": [4.37, 4.91, 9.1], "Mg44": [9.98, 1.05, 2.37], "Mg45": [0.39, 7.25, 2.09], "O46": [5.7, 1.5, 4.0], "O47": [10.15, 7.26, 3.76], "O48": [1.33, 4.84, 7.26], "O49": [9.46, 6.09, 6.3], "O50": [1.82, 7.02, 0.8], "O51": [4.99, 0.96, 9.04], "O52": [2.54, 5.44, 9.72], "O53": [7.84, 9.97, 10.31], "O54": [6.24, 9.16, 3.88], "O55": [4.87, 9.74, 6.64], "O56": [8.09, 7.31, 9.12], "O57": [8.47, 1.66, 8.68], "O58": [9.7, 8.46, 0.71], "O59": [0.56, 7.33, 8.94], "O60": [7.21, 9.8, 7.57], "O61": [4.3, 3.75, 4.61], "O62": [-0.16, 4.63, 9.3], "O63": [9.19, 4.47, 3.9], "O64": [2.23, 8.13, 3.03], "O65": [3.18, 5.26, 2.06], "O66": [3.04, 1.4, 0.02], "O67": [9.75, 0.51, 6.35], "O68": [9.53, 3.25, 6.27], "O69": [-0.35, 9.75, 8.82], "O70": [7.2, 2.04, 0.5], "O71": [3.58, 2.65, 2.39], "O72": [1.2, 8.77, 5.97], "O73": [5.58, 8.85, 9.58], "O74": [4.86, 6.79, 2.92], "O75": [3.26, 3.12, 8.54], "O76": [2.59, 0.02, 7.49], "O77": [5.27, 10.39, 1.46], "O78": [1.7, 3.54, 0.2], "O79": [7.38, 6.5, 4.08], "O80": [0.81, 2.7, 2.74], "O81": [6.86, 1.73, 6.55], "O82": [6.26, 4.2, 2.49], "O83": [1.39, 5.01, 4.65], "O84": [1.92, 0.38, 2.01], "O85": [6.06, 7.38, 7.02], "O86": [0.24, 10.21, 3.8], "O87": [3.47, 7.71, 5.59], "O88": [10.11, 1.62, 0.37], "O89": [4.01, 7.94, 0.6], "O90": [4.95, 3.56, 10.54], "O91": [1.08, 2.06, 8.36], "O92": [7.18, 4.68, 8.12], "O93": [6.96, 7.98, 1.43], "O94": [2.16, 9.3, 9.86], "O95": [4.42, 1.91, 6.47], "O96": [6.82, 4.07, 5.32], "O97": [4.34, 5.33, 7.08], "O98": [3.04, -0.04, 4.55], "O99": [5.75, 6.18, 9.93], "O100": [3.27, 7.72, 8.31], "O101": [1.92, 2.39, 5.91], "O102": [8.03, 0.1, 2.45], "O103": [8.56, 8.67, 5.49], "O104": [8.01, 4.65, 0.22], "F105": [0.38, 5.21, 1.72]}}, "gap_in_hse06_ev": 5.15, "gap_in_r2scan_ev": 4.05, "levels": [{"charges": "+1/0", "above_valence_edge_in_hse06_ev": 5.32, "below_conduction_edge_in_hse06_ev": -0.17, "above_valence_edge_in_r2scan_ev": 4.4, "notes_on_hse06": ["Here it lies above the conduction edge, so charge 0 is at best metastable.", "Here the spin changes on the atoms beside the F, and hardly on the F itself."]}, {"charges": "0/−1", "above_valence_edge_in_hse06_ev": 4.1, "below_conduction_edge_in_hse06_ev": 1.05, "above_valence_edge_in_r2scan_ev": 3.26, "notes_on_hse06": ["Here a carrier lies mainly on the film's atoms beyond the defect's first neighbours at charge −1, in a trap that the film has anyway or that the defect made."]}, {"charges": "+1/−1", "above_valence_edge_in_hse06_ev": 4.71, "below_conduction_edge_in_hse06_ev": 0.44, "above_valence_edge_in_r2scan_ev": 3.83, "notes_on_hse06": ["Here a carrier lies mainly on the film's atoms beyond the defect's first neighbours at charge −1, in a trap that the film has anyway or that the defect made."]}], "vertical_levels": [{"from_charge": "0", "to_charge": "+1", "above_valence_edge_in_hse06_ev": 3.01, "below_conduction_edge_in_hse06_ev": 2.13}], "states_in_hse06": [{"charge": "+1", "unpaired_electrons": 0, "lowest_of_the_charges_tried_at_fermi_levels": "below 4.71 eV", "formation_energy_in_hse06_ev": -3.11, "formation_energy_in_r2scan_ev": -2.19, "correction_included_in_hse06_ev": 0.24, "bonds_of_the_added_F": "Al at 1.75, Mg at 2.16, Mg at 2.18 Å", "unpaired_electrons_tried_in_either_method": [0], "starts": {"HSE06": 1, "r²SCAN": 8}, "largest_force_ev_per_angstrom": 0.017, "relaxed_positions_of_atoms_that_moved_over_0.15_angstrom": {"Al6": [6.49, 7.69, 3.04], "Al15": [5.61, 7.72, 0.44], "Al19": [2.4, 5.17, 0.62], "O50": [1.8, 6.81, 0.81], "O52": [2.67, 5.43, 9.64], "O58": [9.82, 8.57, 0.68], "O65": [3.33, 5.29, 2.13], "O74": [5.09, 7.1, 2.29], "O89": [3.84, 8.01, 0.45], "O93": [7.18, 8.03, 1.41], "F105": [0.16, 5.22, 1.88]}}, {"charge": "0", "unpaired_electrons": 1, "carriers": "on or beside the defect", "formation_energy_in_hse06_ev": 2.21, "formation_energy_in_r2scan_ev": 2.21, "bonds_of_the_added_F": "Al at 1.86, Mg at 2.04, Mg at 2.14 Å", "atoms_with_most_spin": [{"atom": "Al13", "spin": 0.33, "from_the_added_atom_angstrom": 1.9, "bonds": "O at 1.76, O at 1.84, O at 1.85, F at 1.86 Å"}, {"atom": "Al19", "spin": 0.12, "from_the_added_atom_angstrom": 2.9, "bonds": "O at 1.74, O at 1.76, O at 1.77, O at 1.80 Å"}], "other_minima": [{"uncorrected_energy_over_this_in_hse06_ev": -0.4, "unpaired_electrons": 1, "carriers": "some trapped elsewhere in the film"}], "unpaired_electrons_tried_in_either_method": [1], "starts": {"HSE06": 2, "r²SCAN": 21}, "largest_force_ev_per_angstrom": 0.012, "relaxed_positions_of_atoms_that_moved_over_0.15_angstrom": {"Al13": [0.56, 4.5, 3.19], "Al19": [2.37, 5.16, 0.69], "O50": [1.83, 6.84, 0.83], "O65": [3.66, 5.28, 1.85], "O74": [4.82, 7.01, 3.12], "O80": [0.67, 2.82, 2.65], "F105": [-0.31, 5.33, 1.77]}}, {"charge": "−1", "unpaired_electrons": 0, "carriers": "some trapped elsewhere in the film", "lowest_of_the_charges_tried_at_fermi_levels": "above 4.71 eV", "formation_energy_in_hse06_ev": 6.31, "formation_energy_in_r2scan_ev": 5.47, "correction_included_in_hse06_ev": 0.27, "bonds_of_the_added_F": "Al at 1.84, Al at 1.89 Å", "shortest_new_or_shortened_unbridged_contacts_between_the_films_cations": ["Al13–Mg45 at 2.96 Å", "Al13–Mg37 at 2.97 Å"], "trapped_pairs": [{"what": "a pair of electrons", "mainly_on": [{"atom": "Al13", "share": 0.33, "from_the_added_atom_angstrom": 3.5, "bonds": "O at 1.78, O at 1.83, O at 1.90, Mg at 2.96, Mg at 2.96 Å"}, {"atom": "Mg45", "share": 0.1, "from_the_added_atom_angstrom": 3.2, "bonds": "O at 1.95, O at 1.97, O at 1.98, O at 2.21, Al at 2.96 Å"}]}], "other_minima": [{"uncorrected_energy_over_this_in_hse06_ev": 0.11, "unpaired_electrons": 0}], "unpaired_electrons_tried_in_either_method": [0, 2], "starts": {"HSE06": 4, "r²SCAN": 33}, "largest_force_ev_per_angstrom": 0.011, "relaxed_positions_of_atoms_that_moved_over_0.15_angstrom": {"Al6": [6.53, 7.5, 3.08], "Al13": [0.47, 4.48, 3.11], "Al16": [7.44, 4.84, 3.75], "Al20": [8.86, 7.13, 5.08], "Mg31": [6.35, 5.51, 6.43], "O47": [10.05, 7.41, 3.86], "O54": [6.45, 9.1, 3.84], "O79": [7.22, 6.56, 4.68], "O93": [6.91, 8.16, 1.36], "O103": [8.61, 8.74, 5.71], "F105": [-2.61, 6.11, 2.64]}}]}